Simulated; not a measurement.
{"material": "amorphous Sb₅₆Te₄₄", "family": "selector and phase-change alloys", "design": {"base": "Te", "second": "Sb", "second_percent": 56, "third": null, "third_percent": 0, "fourth": null, "fourth_percent": 0}, "nominal_atomic_percent": {"Sb": 56.0, "Te": 44.0}, "method": "One cell of this glass, which learned potentials quenched from the melt and DFT then relaxed. One cell's values scatter about the glass's. The melts were cooled under a load, which was chosen to bring six trial glasses near their measured densities. So fast a quench leaves more disorder than a real glass has, and the composition may really crystallise or unmix. VASP then calculated the cells in r²SCAN+rVV10 at one k-point, without spin. A cell counts as relaxed if no force is over 0.15 eV/Å. A learned potential proposes how the ions follow a strain or a field, and directions in which it slides are pinned. That can leave one cell's modulus a fifth too high. The moduli are Voigt's averages, an upper bound. Neighbours are counted within 0.4 Å of the sum of their covalent radii but not across four-membered rings, and their means are over the atoms. The mean bond length averages each kind of bond's median. The formation energy is from the elements' crystals and molecules, whose runs had their own cutoff and k-meshes, with no correction. The electrons' responses are plain r²SCAN's. The spectrum is of independent electrons on a finer mesh, with the empty bands raised by HSE06's shift. Tauc's line is fitted where α is 100,000 to 400,000 per cm. The index is at 1550 nm, from that spectrum alone. The index leaves out the defects' absorption, below the Tauc gap or under 0.25 eV in r²SCAN. A nearly gapless cell's index can be a fifth from the others'.", "check_against_measurements": {"summary": "Against measurements on chalcogenide films and glasses, this method's mean error, and its root-mean-square error in a change, were: density 3% low and 4% (32 cases, and 1 with no value); Young's modulus 14% low and 20% (32 cases); index 7% high and 11% (18 cases); dielectric constant κ 4% high and 24% (8 cases, and 2 with no value); Tauc gap 22% low and 29% (27 cases). Over amorphous materials of all sorts, they were 1% high and 2% for 50 bond lengths, and 1% high and 13% for 53 coordination numbers. Between like materials the Tauc gap did no better than predicting no change. There were too few cases to judge dielectric constant κ. No formation energy or thermal conductivity was compared.", "properties": {"density": {"bar": "met", "least_change_taken_as_resolved": "10%"}, "Young's modulus": {"bar": "missed, with an error in a change of 20%, against a bar of 13% and 44% for predicting no change", "least_change_taken_as_resolved": "22%"}, "refractive index": {"bar": "missed, with an error in a change of 11%, against a bar of 3.5% and 22% for predicting no change", "least_change_taken_as_resolved": "13%"}, "mean bond length": {"bar": "missed, with an error in a change of 2.7% among films, against a bar of 2% and 22% for predicting no change", "least_change_taken_as_resolved": "4%"}, "mean coordination number": {"bar": "missed, with an error in a change of 13% (15% among films), against a bar of 10% and 69% for predicting no change", "least_change_taken_as_resolved": "17%"}}, "failed": {"Tauc gap, between like materials": "an error in a change of 29%, against a bar of 9% and 24% for predicting no change"}}, "atoms_in_the_cell": {"Sb": 56, "Te": 44}, "density_g_per_cm3": 5.928, "youngs_modulus_gpa": 23.983, "mean_coordination": 2.8, "mean_bond_length_angstrom": 2.898, "formation_energy_ev_per_atom": 0.044, "refractive_index": 5.71, "tauc_gap_ev": 0.504, "bulk_modulus_gpa": 17.395, "shear_modulus_gpa": 9.441, "electronic_dielectric_constant": 24.41, "hse06_gap_between_levels_at_gamma_ev": 0.725, "failures": [], "structure_from_the_learned_potential": {"cubic_cell_side_angstrom": 14.874, "positions_angstrom": {"Sb": [[3.243, 7.089, 11.498], [2.19, 5.761, 9.124], [13.425, 2.509, 4.939], [7.526, 10.926, 0.927], [11.844, 0.067, 14.573], [11.015, 3.115, 11.745], [6.011, 10.155, 5.772], [5.86, 5.103, 1.815], [12.463, 12.771, 3.776], [14.521, 14.733, 5.572], [14.217, 6.609, 5.35], [3.252, 2.82, 11.945], [0.878, 6.565, 13.065], [9.581, 11.351, 12.047], [0.711, 8.474, 8.487], [1.256, 0.223, 10.988], [8.275, 10.692, 4.084], [1.793, 4.575, 2.958], [4.104, 1.222, 1.578], [6.691, 1.368, 8.144], [4.073, 6.195, 6.345], [9.039, 2.235, 0.401], [2.0, 2.293, 14.673], [5.329, 0.795, 12.348], [5.222, 7.629, 8.623], [1.368, 11.859, 1.783], [5.731, 12.842, 2.231], [1.242, 7.476, 3.356], [2.898, 13.229, 7.599], [10.943, 7.762, 7.788], [11.343, 6.168, 14.193], [8.827, 2.663, 5.188], [4.998, 5.091, 12.655], [8.864, 11.322, 8.377], [8.123, 6.431, 5.03], [11.645, 7.443, 11.578], [3.837, 0.676, 5.986], [12.922, 9.273, 1.043], [14.844, 2.117, 2.39], [7.19, 8.017, 12.788], [6.391, 12.579, 7.316], [9.559, 14.33, 1.376], [10.381, 11.567, 5.864], [13.889, 10.948, 7.602], [4.989, 11.494, 12.638], [9.056, 4.843, 13.015], [6.102, 5.027, 9.939], [12.573, 13.165, 10.394], [0.047, 10.727, 14.291], [9.456, 0.816, 7.481], [8.307, 13.857, 5.578], [2.565, 10.038, 11.824], [12.94, 5.924, 9.439], [12.246, 9.316, 5.748], [12.15, 2.649, 1.228], [9.69, 0.806, 12.809]], "Te": [[12.406, 5.675, 3.405], [9.595, 8.888, 14.062], [11.111, 3.847, 8.807], [6.73, 10.034, 10.809], [2.381, 8.488, 5.977], [7.317, 2.26, 10.78], [0.919, 14.564, 13.693], [3.796, 13.339, 0.182], [14.218, 6.423, 1.288], [4.166, 11.078, 3.72], [14.399, 10.126, 3.342], [9.406, 13.624, 10.069], [7.862, 12.995, 13.79], [9.456, 8.268, 3.357], [8.754, 6.452, 10.663], [6.935, 3.959, 6.916], [13.091, 3.816, 13.662], [1.975, 8.699, 14.778], [11.503, 10.043, 9.685], [13.385, 1.024, 10.545], [2.28, 0.13, 3.709], [1.399, 0.888, 7.628], [5.38, 9.412, 14.835], [6.235, 2.749, 14.803], [6.791, 0.908, 4.071], [1.151, 11.805, 5.789], [10.843, 5.159, 6.109], [14.336, 8.599, 11.528], [2.96, 5.192, 0.405], [10.927, 11.431, 1.777], [0.602, 12.398, 10.313], [4.414, 3.452, 3.65], [14.23, 13.914, 1.742], [12.101, 12.224, 13.128], [11.043, 0.492, 3.711], [3.127, 9.971, 8.974], [8.069, 8.258, 7.528], [8.563, 4.583, 2.728], [0.209, 4.378, 10.679], [4.409, 13.751, 10.519], [3.834, 3.3, 9.001], [0.671, 4.111, 6.068], [5.477, 7.293, 4.035], [12.471, 13.691, 7.305]]}}, "structure_relaxed_by_dft": {"cubic_cell_side_angstrom": 15.158, "positions_angstrom": {"Sb": [[3.329, 6.95, 11.867], [2.591, 6.145, 9.184], [13.731, 2.721, 5.178], [7.663, 11.107, 0.898], [12.287, 15.114, 14.757], [11.301, 2.996, 11.854], [6.109, 10.56, 5.746], [5.651, 5.051, 1.853], [12.633, 12.931, 3.901], [14.614, 15.157, 5.836], [14.311, 6.88, 5.368], [3.223, 2.629, 12.394], [0.691, 6.335, 12.852], [9.638, 11.325, 12.25], [0.866, 8.835, 8.17], [1.544, 14.988, 11.306], [8.515, 10.958, 4.171], [1.993, 4.663, 3.526], [4.238, 1.251, 1.571], [6.763, 1.526, 7.911], [3.922, 6.776, 5.987], [9.664, 2.405, 0.591], [2.005, 2.103, 14.992], [5.434, 0.691, 12.623], [4.991, 7.816, 8.47], [0.992, 11.86, 1.351], [6.41, 13.32, 2.311], [1.16, 7.707, 3.379], [2.915, 13.702, 7.565], [11.197, 8.19, 8.02], [11.731, 6.171, 14.224], [9.2, 3.165, 5.421], [5.022, 4.71, 13.294], [8.94, 11.492, 8.606], [8.042, 6.8, 5.056], [11.943, 7.443, 11.605], [3.677, 0.969, 6.049], [12.913, 9.205, 1.166], [0.33, 2.34, 2.881], [7.434, 7.827, 12.919], [6.608, 12.813, 7.472], [9.99, 14.694, 1.38], [10.474, 11.82, 6.119], [14.182, 11.277, 7.76], [5.014, 11.237, 12.984], [9.367, 4.864, 13.178], [6.113, 4.716, 10.493], [12.816, 13.55, 10.663], [14.658, 10.562, 14.348], [9.626, 0.678, 7.777], [8.471, 14.169, 5.696], [2.579, 9.748, 12.146], [13.304, 5.995, 9.448], [12.434, 9.698, 5.885], [12.528, 2.523, 1.098], [9.968, 0.898, 13.266]], "Te": [[12.814, 5.738, 3.279], [9.76, 9.112, 14.031], [11.446, 4.002, 8.652], [6.707, 9.921, 11.106], [2.387, 9.21, 5.724], [7.356, 2.191, 10.874], [1.287, 14.571, 14.073], [4.442, 13.899, 0.315], [14.564, 6.656, 1.199], [4.471, 11.933, 3.822], [14.663, 10.187, 3.223], [9.452, 14.153, 10.049], [7.937, 12.958, 13.928], [9.589, 8.462, 3.433], [8.927, 6.453, 10.824], [7.314, 4.233, 7.263], [13.282, 3.754, 13.811], [1.751, 8.81, 14.867], [11.951, 10.342, 9.783], [13.786, 0.977, 11.249], [2.089, 0.201, 3.782], [1.316, 0.966, 7.85], [5.479, 9.49, 0.038], [6.328, 2.711, 0.045], [6.726, 1.091, 4.789], [1.134, 12.359, 5.824], [11.069, 5.379, 6.161], [14.641, 8.518, 11.471], [2.919, 5.16, 0.794], [11.101, 11.609, 1.929], [0.442, 12.469, 10.691], [4.619, 3.691, 4.127], [14.477, 14.068, 1.979], [12.094, 12.341, 13.319], [11.25, 0.303, 3.828], [3.274, 10.093, 9.086], [8.393, 8.589, 7.679], [8.596, 4.617, 3.083], [0.163, 4.388, 10.701], [4.361, 13.951, 10.771], [3.913, 3.598, 9.046], [0.417, 4.5, 6.468], [5.579, 7.721, 3.843], [12.643, 14.175, 7.567]]}}, "run_times": ["melt and quench on a learned NEP in LAMMPS, and an anneal on PET-MAD-S 1.6, 6 runs (100 atoms): 803 to 1,059 s each on 4 vCPUs (Intel Xeon).", "r²SCAN+rVV10 relaxation in VASP, 6 runs (100 atoms): 669 to 1,993 s each on 16 vCPUs (AMD EPYC).", "r²SCAN response to a field in VASP, with no result, 2 runs: 151 to 11,154 s each on 16 vCPUs (AMD EPYC).", "r²SCAN+rVV10 elastic constants in VASP, 6 runs (100 atoms): 903 to 1,572 s each on 16 vCPUs (AMD EPYC, Intel Xeon).", "HSE06 levels in VASP, 4 runs (100 atoms): 135 to 190 s each on 16 vCPUs (AMD EPYC, Intel Xeon).", "r²SCAN optical spectrum in VASP, 4 runs (100 atoms): 480 to 791 s each on 16 vCPUs (AMD EPYC, Intel Xeon).", "r²SCAN response to a field in VASP, 2 runs (100 atoms): 4,506 to 9,052 s each on 16 vCPUs (AMD EPYC).", "r²SCAN+rVV10 force constants in VASP (100 atoms): 1,044 s on 16 vCPUs (AMD EPYC)."]}